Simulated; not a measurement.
{"formula": "AcCuIO6", "space_group": "C2", "property": "magnetic ground state among collinear orders", "method": {"name": "r²SCAN", "program": "dft", "known_error": "On insulators without a U in our tests, it told rightly whether a magnet has a net moment or is an antiferromagnet in 124 of 135, missed measured ordered moments by 0.4 μB on average, and gave an order to 9 of 22 that really have none."}, "notes": ["The moments are spins alone, and a site's is that within a sphere whose radius is about 0.4 of its atom's shortest bond.", "A label such as O2 counts that element's sites, in the structure's order.", "The values with spin–orbit coupling rest on a further run, with no atom moved and the spins started along c. All the others leave it out."], "caution": "Some of these results are doubtful; see the notes after them.", "structure": {"cell": {"a": 5.191, "b": 9.274, "c": 5.312, "beta": 91.21}, "sites": [["Cu", "2a", 0, 0, 0], ["Ac", "2b", 0, 0.6649, 0.5], ["I", "2a", 0, 0.3379, 0], ["O", "4c", 0.1374, 0.1924, 0.8006], ["O", "4c", 0.1788, 0.4808, 0.8109], ["O", "4c", 0.2163, 0.8546, 0.7771]], "relaxed_in": "r²SCAN", "starting_structure": "a calculated one from the Alexandria database"}, "values": {"magnetic_order": "ferromagnetic", "kind_of_order_is_decided_in_this_method": false, "net_moment_μB_per_formula_unit": 1.0, "magnetisation_T": 0.091, "site_moments_μB": {"Cu": 0.69, "O2": 0.08, "O3": 0.05}, "with_spin_orbit": {"sizes_of_spin_moments_μB": {"Cu": 0.69}, "net_spin_moment_μB_per_formula_unit": 1.0}, "without_it_on_the_same_k_points": {"sizes_of_spin_moments_μB": {"Cu": 0.69}, "net_spin_moment_μB_per_formula_unit": 1.0}, "list_of_orders_from_another_structure_or_filling": [{"order": "spins opposed in none of the Cu–Cu pairs at 5.19 Å and 1/3 at 5.31 Å", "energy_meV_per_magnetic_atom": -0.1}, {"order": "parallel spins", "energy_meV_per_magnetic_atom": 0}, {"order": "spins opposed in all of the Cu–Cu pairs at 5.19 Å and 2/3 at 5.31 Å", "energy_meV_per_magnetic_atom": 0.1}, {"order": "spins opposed in all of the Cu–Cu pairs at 5.19 Å and 1/3 at 5.31 Å", "energy_meV_per_magnetic_atom": 0.3}]}, "ground_state": {"method": "r²SCAN", "program": "dft", "energy_above_hull_meV_per_atom": 0}, "notes_on_the_results": {"notes": ["By their coarse meshes of k-points, the list's energies can be several meV off.", "The runs in the list of orders had another structure, spin state or filling of the orbitals than the ground state, so their energies don't measure the coupling of its spins.", "The crystal's relaxation began in space group P312 with 9 atoms in the primitive cell, and didn't keep that symmetry.", "The magnetic order is undecided, since the lowest states are too close to rank with confidence. One of them has opposed spins and no net moment, and the values are for another.", "No state is clearly lower than this one, of those found from 14 collinear starts. The list's distances and energies, per Cu, are from rougher runs with fewer k-points, on one structure close to the final one. With the two compared states relaxed and with the full k-points, the best other state lies 0.1 meV per Cu lower. That is so slight that parallel spins are shown by convention. In the rougher runs, an opposed order at +0.1 meV per Cu has a gap in r²SCAN that is 0.15 eV wider than parallel spins'. The list leaves out further states, from +1.2 up.", "The starting structure's symmetry leaves electrons in a partly filled degenerate level, so strains that split it were tried too, and led to this state.", "Parallel spins gain 226 meV per Cu on leaving the crystal's symmetry, under which the electrons share a degenerate level's orbitals equally. That comes from filling some of those orbitals rather than others, together with the distortion, and mostly from the filling if the atoms hardly move.", "Without a U, the gap in r²SCAN of a compound with moments on an open d shell can be several times too narrow."]}}